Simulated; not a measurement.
{"formula": "InSe2", "space_group": "Cmcm", "property": "Bader charges", "method": {"name": "r²SCAN, with Bader's analysis of the density", "program": "our DFT code", "known_error": "In our tests on over 100 crystals, our DFT code's and VASP's mean charges of an element differed by 0.01 e in the median, and by about 0.3 e at most, in perchlorates, where our DFT code's match a calculation with all the electrons."}, "notes": ["Sites are numbered by element in the order of the structure's list, and are given only where an element's atoms differ by 0.05 e or more.", "A Bader charge is not an oxidation state: in a salt it's usually smaller, and in an alloy it also counts how the atoms share the space.", "Our own script averages the atoms' charges, and gives any maximum of the density on a bond between two like atoms of a non-metal or metalloid to those atoms.", "Electrons between the atoms, as in an electride, count as an atom's unless the density has a maximum there."], "values": {"mean_charges_e": {"In": 1.23, "Se": -0.61}, "charges_of_unlike_sites_e": {"Se1": -0.4, "Se2": -0.82}, "mean_basin_volumes_Å3": {"In": 17.3, "Se": 28.4}}, "structure": {"cell": {"a": 4.001, "b": 13.892, "c": 5.337}, "sites": [["In", "4c", 0, 0.1598, 0.25], ["Se", "4c", 0, 0.5192, 0.25], ["Se", "4c", 0, 0.7997, 0.25]], "relaxed_in": "r²SCAN", "starting_structure": "a calculated one from the Alexandria database"}, "ground_state": {"method": "r²SCAN", "program": "our DFT code", "energy_above_hull_meV_per_atom": 77, "magnetic_order": "none"}, "run_times": {"this_property": ["Our DFT code, r²SCAN single point with Bader charges (6 atoms, 576 k-points): 23 s on 4 vCPUs (AMD EPYC)."]}}